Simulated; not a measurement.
{"formula": "Cs3EuF6", "space_group": "R-3m", "property": "band gap", "method": {"name": "HSE06, without phonons or spin–orbit coupling", "program": "dft", "known_error": "We have no test on trivalent europium, whose empty 4f level may set the gap, and in our tests on three chalcogenides of divalent europium, whose gaps start from 4f levels, HSE06 was 1 to 1.5 eV narrower than the measured gap."}, "notes": ["The least direct gap is taken within one spin.", "HSE06 with spin–orbit coupling isn't set up here for magnets.", "Spin–orbit coupling, which is left out, splits a partly filled f shell, and may change this gap markedly.", "Coordinates of k are in the reciprocal axes of the conventional cell.", "The remaining notes are on the crystal's structure and ground state.", "r²SCAN puts Eu's filled 4f levels too high, which narrows the gap of a compound of divalent Eu or closes it, and its volume can be 5% too small. It also binds trivalent Eu too weakly, by about 0.6 eV for each Eu atom beyond its usual error, in our test against measurement.", "r²SCAN can choose the wrong magnetic order, or give one to a crystal that really has none."], "caution": "The crystal's structure or ground state is in some doubt; see the notes after the results.", "structure": {"cell": {"a": 6.747, "c": 19.846}, "sites": [["Cs", "3a", 0, 0, 0], ["Cs", "6c", 0, 0, 0.2187], ["Eu", "3b", 0, 0, 0.5], ["F", "18h", 0.1608, 0.8392, 0.5603]], "relaxed_in": "r²SCAN", "starting_structure": "a guess, made by putting other elements into another crystal's structure, and relaxing or resizing it with learned potentials"}, "values": {"band_gap_eV": 5.2, "gap_type": "indirect, but nearly direct", "valence_top_at": "zone-boundary point k = (0, 0.5, 1)", "conduction_bottom_at": "zone-boundary point k = (0, 0, 1.5)", "least_direct_gap_eV": 5.22, "least_direct_gap_at": "zone-boundary point k = (0, 0.5, 1)", "band_gap_with_spin_orbit_eV": null}, "ground_state": {"method": "r²SCAN", "program": "dft", "energy_above_hull_meV_per_atom": 20, "band_gap_eV": 1.0, "magnetic_order": "ferromagnetic", "kind_of_order_is_decided_in_this_method": false}, "notes_on_the_results": {"notes": ["Both edges belong to the majority spin.", "The remaining notes are on the crystal's structure and ground state.", "The crystal's relaxation moved far from the starting structure.", "The crystal's relaxation began in space group Fm-3m with 10 atoms in the primitive cell, and didn't keep that symmetry.", "The crystal lies 20 meV per atom above another structure of this formula, one built by analogy in space group P2_1/c.", "Its Eu has a moment of about 6 μB, which marks it as trivalent, or nearly so. The real trivalent ion has no moment in its ground state, since its orbital moment, which is left out here, cancels its spin. r²SCAN also puts its one empty majority-spin 4f level at or just above the Fermi level, which closes any real gap or makes it far too narrow.", "The magnetic order is undecided, since the lowest states are too close to rank with confidence."]}, "run_times": {"this_property": ["HSE06 single point with band energies (10 atoms, 3×3×3 k-mesh, bands at 5 k-points, spin-polarised): 28 s on 16 vCPUs (Intel Xeon)."]}}